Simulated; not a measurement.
{"formula": "Y2O3", "space_group": "Pnma", "property": "point defect", "of": {"defect": "Mg on Y's site", "site": ["Y", "4c", 0.1822, 0.25, 0.198]}, "method": {"name": "r²SCAN supercell at one k-point, searched from several starting structures in PBEsol, corrected for its size, and set against HSE06's band edges", "program": "VASP 6.6.1, with our DFT code for the band edges and the permittivity, and pydefect 0.10.1 for the correction", "known_error": "Twenty-four acceptors' levels were 0.26 eV from measured ones on average, and mostly too deep, and localised holes were up to 0.8 eV too deep; formation energies were 0.5 eV off for Schottky and Frenkel pairs, nearly all in halides, and a like calculation of neutral oxygen vacancies was 0.8 eV off."}, "notes": ["The remaining notes are on the crystal's structure and ground state.", "The gap in r²SCAN is typically 20 to 30% too narrow, by our tests."], "caution": "Some of these results are doubtful; see the notes after them.", "structure": {"cell": {"a": 5.975, "b": 3.315, "c": 12.926}, "sites": [["Y", "4c", 0.1822, 0.25, 0.198], ["Y", "4c", 0.2594, 0.25, 0.9492], ["O", "4c", 0.0255, 0.25, 0.3916], ["O", "4c", 0.1287, 0.25, 0.7806], ["O", "4c", 0.3614, 0.25, 0.5631]], "relaxed_in": "r²SCAN", "starting_structure": "a calculated one from the Materials Cloud three-dimensional crystals database, as copied in the data set Massive Atomic Diversity"}, "values": {"host_band_gap_eV": 4.28, "stable_charges": [1, 0, -1], "transition_levels": [{"charges": "+1/0", "above_valence_band_eV": null, "below_conduction_band_eV": null}, {"charges": "0/-1", "above_valence_band_eV": 0.79, "below_conduction_band_eV": 3.49, "kind": "hole localised at the defect"}], "formation_energy_with_fermi_level_at_valence_band_top_eV": {"+1": 1.69, "0": 2.19, "-1": 2.98}, "formation_energy_with_fermi_level_in_mid_gap_eV": 0.84, "growth_for_these_energies": {"favours_the_defect": "most", "chemical_potentials_from_elements_at_0_K_eV": {"Mg": -4.85, "Y": -7.78}, "in_equilibrium_with": ["O₂ gas at 1000 K and 1 bar", "solid MgO from the Materials Project"]}, "unpaired_electrons": {"+1": 0, "0": 1, "-1": 0}, "capture_of_a_carrier": {"charge_before": 0, "captures": "electron", "zero_phonon_line_eV": 3.49, "relaxation_energy_eV": 1.39, "mean_phonon_energy_meV": 58, "huang_rhys_factor": 23.8, "classical_barrier_to_nonradiative_capture_eV": 0.8, "emission_peak_if_radiative_eV": 2.1, "emission_width_at_300_K_eV": 0.74}}, "ground_state": {"method": "r²SCAN", "program": "our DFT code", "energy_above_hull_meV_per_atom": 101, "magnetic_order": "none"}, "notes_on_the_results": {"notes": ["Charges from +1 to −1 were calculated, in a supercell of 120 atoms whose images lie 11.6 Å apart. There, at one mean-value k-point, away from Γ, VASP relaxed ten defect structures with PBEsol, and then, with r²SCAN, the best at each charge that the defect held. A relaxation stops, often at its first step in the second functional, once it is predicted to gain under 4 meV more in the first or 8 meV in the second, and that gain is counted. One that runs out of steps may have up to 50 meV left. The size correction (after Kumagai and Oba) uses a static permittivity of 20 to 31 by axis. Of two sites it is on the one that is lowest at a charge of −1, by 0.11 eV in PBEsol. Its other charges were started only there, and on another site its levels may differ.", "Aligned by the mean electrostatic potential, HSE06's valence-band top lies 0.76 eV below r²SCAN's, and its conduction-band bottom 0.21 eV above r²SCAN's, whose gap is 3.30 eV with the supercell's settings. Unless it is said below, a deep level stays put while those edges move, so its depth changes by that edge's shift.", "The level (+1/0) isn't settled, since if the localised hole comes out too deep, it comes out too near the valence band. The crossing (+1/−1) doesn't depend on that, and lies 0.64 eV above the valence-band top. At the level (0/−1) the hole is localised on a pair of O that were 2.62 Å apart. Its energy is taken from the orbital that it empties, in the distorted cell with that orbital filled, since r²SCAN would spread it out, and moves with the valence-band top from r²SCAN to HSE06.", "At a charge of −1, it has 5 O at 1.99 to 2.31 Å, where Y had 8 O at 2.27 to 2.67 Å (of which 3 O are now 2.92 to 3.30 Å away), and lies 0.5 Å off the site. At a charge of +1, it has 5 O at 2.01 to 2.58 Å, where Y had 8 O at 2.27 to 2.67 Å (of which 3 O are now 2.92 to 3.35 Å away), and lies 0.6 Å off the site, and two O have formed a bond of 1.53 Å. At a charge of 0 the defect has the localised hole. It is shared by two O, which close from 2.62 to 2.28 Å and hold 48% and 28% of its orbital.", "At a charge of 0 the defect can capture an electron from the conduction-band bottom, which frees 3.49 eV. The atoms then move, by 2.7 amu^½ Å in mass-weighted distance, and give 1.39 eV to phonons, so the emission peaks at 2.10 eV. Of that relaxation, 0.30 eV is the correction for the cell's size, mostly for the ions' polarisation beyond it. The motion and its forces are only those within the cell. By the forces that set off that motion, the phonons' mean energy is 58 meV, and so the Huang–Rhys factor is 24. That makes the band 0.67 eV wide at half its height in the cold, and 0.74 eV at 300 K. The two states' parabolas cross 0.80 eV up, which is the classical barrier to capture without light. Any error in HSE06's gap passes into these energies. Stiff modes rule the phonons' mean energy, so the Huang–Rhys factor is a lower bound. In our tests in GaN, this method's emission peaks were 0.15 to 0.9 eV too low.", "By this method a hole also traps itself in the perfect crystal, by 0.57 eV, so no more than the rest of its depth binds it to the defect.", "These numbers aren't settled, and are only for information. Counted from the valence-band top, the runs put the level (+1/0) at 0.50 eV.", "O₂ is taken as no richer than at 1000 K and 1 bar, and all else is at 0 K. With the Fermi level less than 1.30 eV below the conduction-band bottom its energy is below zero, so it would form until it had pushed the Fermi level back.", "The charge 0 is stable by only 0.14 eV, which is within this method's error, so it may not be stable at all. This Mg has no valence electron left to give once the defect's charge is −1, so at +1 the further holes are on the host's atoms. Only the nearest neighbours are listed, so longer bonds may be left out. HSE06 often makes so wide a gap too narrow, by a few tenths of an eV or, in the widest, by over 2 eV, so levels may lie further from one edge or both than is given, and one just inside the true gap may be missed. The edges' error also passes into the formation energies of charged states, and of those with a shallow or localised carrier.", "The remaining notes are on the crystal's structure and ground state.", "The crystal lies 101 meV per atom above another structure of this formula, a measured one (COD 1513300) in space group Ia-3."]}, "run_times": {"this_property": ["Our DFT code, r²SCAN single point (20 atoms, 36 k-points): 11 s on 4 vCPUs (AMD EPYC).", "Our DFT code, HSE06 single point with band energies (20 atoms, 24 k-points, bands at 2 k-points): 54 s on 16 vCPUs (AMD EPYC).", "Our DFT code, r²SCAN single point with band energies (20 atoms, 135 k-points, bands at 4 k-points): 18 s on 4 vCPUs (AMD EPYC).", "Our DFT code, r²SCAN DFPT Γ-point phonons, permittivity and Born charges with their ground state (20 atoms, 36 k-points, further k-points of its own for the field's response): 48 s on 16 vCPUs (AMD EPYC).", "pydefect, finite-size charge corrections, 21 runs: 2 to 4 s each on 4 vCPUs (AMD EPYC), summing to 57 s.", "Its runs, timed or not, include those on the perfect crystal, and any on an element, but not those behind its hull of competing phases."]}}